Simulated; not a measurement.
{"formula": "AuNb(PO4)2", "space_group": "C2/m", "property": "Seebeck coefficient against doping and temperature", "of": {"carriers": "holes"}, "method": {"name": "Boltzmann equation at a constant relaxation time, on r²SCAN's bands with spin–orbit coupling", "program": "The DFT code and BoltzTraP2 26.3.1", "known_error": "In our only tests with gaps over 1 eV in r²SCAN, on three oxides and TiCoSb, whose gaps reach 2.2 eV, it fell short of all 14 measured coefficients, typically by a third. Our checks add no k-points between the lines that a note describes, so a value can occasionally be off by several times what they show, above all where many bands cross near an edge, as in a supercell."}, "notes": ["Each mass is that of one parabolic band with as many holes and the same conductivity or Seebeck coefficient. Those are of the holes alone, and count the undoped crystal's own among them.", "While one sign of carrier conducts, the coefficient depends on how the relaxation time changes with energy, and not on its length. The second set of values has scattering in proportion to the density of states, which in doped crystals missed measurements by more, nearly always falling short, and sometimes had the wrong sign.", "The highest power factor is sought among the dopings of 10¹⁷ to 10²¹ per cm³ that give the coefficient the carriers' own sign, and leave the Fermi level within 0.5 eV of the gap.", "Doping only moves the Fermi level in the static crystal's bands, which is crude at 10²¹ per cm³. Phonon drag and polarons are left out, and whether the crystal can be so doped or so heated isn't calculated.", "The remaining notes are on the crystal's structure and ground state.", "In our tests on compounds of Rh, Ir, Pd, Pt or Au with oxygen or a halogen, the gap in r²SCAN was typically 30 to 50% narrower than HSE06's, which may itself be too wide.", "With spin–orbit coupling a gap in r²SCAN is usually too narrow, so it needn't be nearer the real one than the gap without."], "caution": "Some of these results are doubtful; see the notes after them.", "structure": {"cell": {"a": 8.915, "b": 5.263, "c": 8.488, "beta": 103.99}, "sites": [["Au", "2a", 0, 0, 0], ["Nb", "2c", 0, 0, 0.5], ["P", "4i", 0.2963, 0, 0.2965], ["O", "4i", 0.1764, 0, 0.4017], ["O", "4i", 0.2245, 0, 0.118], ["O", "8j", 0.0998, 0.2649, 0.6534]], "relaxed_in": "r²SCAN", "starting_structure": "a calculated one from the Alexandria database"}, "values": {"net_doping_per_cm3": [1e+18, 1e+19, 1e+20, 1e+21], "seebeck_coefficient_microvolt_per_K": {"300 K": [752, 554, 356, 156], "600 K": [784, 585, 386, 182], "900 K": [125, 591, 403, 201]}, "seebeck_coefficient_with_scattering_by_density_of_states_microvolt_per_K": {"300 K": [706, 508, 310, 118], "600 K": [763, 565, 366, 165], "900 K": [-624, 513, 391, 190]}, "seebeck_coefficient_by_axis_microvolt_per_K": {"best conducting": {"300 K": [746, 547, 349, 148], "600 K": [778, 580, 381, 177], "900 K": [299, 594, 399, 196]}, "second": {"300 K": [757, 559, 360, 162], "600 K": [787, 588, 390, 186], "900 K": [-228, 577, 403, 199]}, "third": {"300 K": [768, 570, 371, 171], "600 K": [794, 595, 396, 193], "900 K": [468, 603, 416, 214]}}, "conductivity_over_relaxation_time_1e18_per_ohm_m_s": {"300 K": [0.0025, 0.025, 0.25, 2.1], "600 K": [0.0012, 0.012, 0.12, 1.1], "900 K": [0.0013, 0.0081, 0.08, 0.72]}, "conductivity_over_relaxation_time_by_axis_1e18_per_ohm_m_s": {"best conducting": {"300 K": [0.0043, 0.042, 0.42, 3.5], "600 K": [0.002, 0.02, 0.2, 1.7], "900 K": [0.0017, 0.013, 0.13, 1.1]}, "second": {"300 K": [0.0019, 0.019, 0.19, 1.6], "600 K": [0.001, 0.01, 0.099, 0.89], "900 K": [0.0015, 0.0066, 0.065, 0.59]}, "third": {"300 K": [0.0013, 0.013, 0.13, 1.1], "600 K": [0.00072, 0.0072, 0.071, 0.64], "900 K": [0.00072, 0.0049, 0.049, 0.45]}}, "undoped_seebeck_coefficient_microvolt_per_K": {"900 K": -782}, "undoped_seebeck_coefficient_with_scattering_by_density_of_states_microvolt_per_K": {"900 K": -796}, "undoped_seebeck_coefficient_by_axis_microvolt_per_K": {"best conducting": {"900 K": -844}, "second": {"900 K": -793}, "third": {"900 K": 678}}, "undoped_conductivity_over_relaxation_time_1e18_per_ohm_m_s": {"900 K": 0.0026}, "undoped_conductivity_over_relaxation_time_by_axis_1e18_per_ohm_m_s": {"best conducting": {"900 K": 0.0045}, "second": {"900 K": 0.0031}, "third": {"900 K": 0.00021}}, "undoped_carriers_of_each_sign_per_cm3": {"900 K": 2.1e+17}, "fermi_level_below_the_valence_band_top_eV": {"300 K": [-0.18, -0.12, -0.06, 0.0], "600 K": [-0.41, -0.29, -0.17, -0.05], "900 K": [-0.65, -0.47, -0.29, -0.11]}, "conductivity_mass_in_electron_masses": {"300 K": [11, 11, 11, 14], "600 K": [23, 23, 23, 26], "900 K": [35, 35, 35, 39]}, "seebeck_mass_in_electron_masses": {"300 K": [7.4, 7.4, 7.4, 6.5], "600 K": [4.7, 4.7, 4.7, 4.1], "900 K": [3.6, 3.6, 3.6, 3.2]}, "highest_power_factor_over_relaxation_time_1e10_W_per_m_K2_s": {"300 K": 5.4, "600 K": 3.7, "900 K": 2.9}, "doping_at_that_power_factor_per_cm3": {"300 K": 6e+20, "600 K": 8e+20, "900 K": 1e+21}, "seebeck_coefficient_at_that_power_factor_microvolt_per_K": {"300 K": 197, "600 K": 203, "900 K": 204}, "gap_of_these_bands_eV": 1.39}, "ground_state": {"method": "r²SCAN", "program": "dft", "energy_above_hull_meV_per_atom": 30, "magnetic_order": "none"}, "notes_on_the_results": {"notes": ["The undoped crystal's own electrons and holes change the coefficient by 10 μV/K or more up to 10¹⁹ per cm³ at 900 K, and the second set's often at heavier doping and lower temperature too. Those values hang on the gap, and on giving electrons and holes the same relaxation time. r²SCAN usually makes a gap too narrow. HSE06 gives these bands a gap of 2.25 eV.", "The holes are so heavy that they may hop rather than move in bands, which the calculation assumes.", "The bands have a gap of 1.39 eV, against a gap of 1.71 eV without spin–orbit coupling.", "Within 0.3 eV of their top, the valence bands have maxima at the zone-boundary point k = (0.5, 0.5, −0.5) (2 valleys) and at the zone-boundary point k = (0.5, 0.5, −0.5) (2 valleys, 0.24 eV lower). Here k is in the reciprocal axes of the conventional cell. Valleys with a barrier of under 15 meV between them count as one. Where two bands cross, the interpolation can make the crossing look like a valley.", "The sums count the calculated bands' states within 1.2 eV of the band edges, with BoltzTraP2's limit on the Fermi function's argument (fd._FD_XMAX) set to 60. For the second set, our script finds the mean squared velocity at each energy in bins of 0.005 meV, on up to eight randomly shifted k-meshes.", "BoltzTraP2 interpolated the bands from 454 k-points that symmetry leaves distinct, and misses further points near the edges by about 1 meV. The crystal's lattice planes lie up to 8.2 Å apart, so each k-point near a band edge was put on a line of 16 across the zone, at right angles to those planes. As a check, the sums were repeated with lines of half as many, and with a Fourier series that is smoother from one line to the next, each time with other random shifts. That changes the given tables of Seebeck coefficients and conductivities by 2% or less, with a coefficient's size taken as at least 86 μV/K and at most 500.", "The undoped values hang on the gap, and the coefficient above all on the assumption that electrons and holes have the same relaxation time. At 300 and 600 K so few carriers cross the gap that they aren't given.", "The values without an axis are for grains of all orientations side by side. In so low a symmetry the axes are the conductivity's principal ones, which are found anew at each doping and temperature. It can conduct under 5% as well along the third as it does at best, so the coefficient there is of little use, and a few carriers of the other sign can set it."]}, "run_times": {"this_property": ["r²SCAN+SOC single point with band energies, 2 runs (12 atoms, 63 k-points): 14 s (bands at 60 k-points) and 50 s (bands at 145 k-points) on 16 vCPUs.", "r²SCAN+SOC single point with band energies, 2 runs (12 atoms, 63 k-points): 1.8 min (bands at 145 k-points) and 3.1 min (bands at 146 k-points) on 4 vCPUs (Intel Xeon).", "BoltzTraP2, band interpolation and Boltzmann transport, 3 runs (12 atoms, 6 bands): from 14 s (230 irreducible k-points) to 16 s (454 irreducible k-points) on 4 vCPUs (AMD EPYC), summing to 46 s.", "BoltzTraP2, band interpolation and search for valleys (12 atoms, 6 bands, 169 irreducible k-points): 2 s on 4 vCPUs (AMD EPYC).", "Together these used 40 vCPU-minutes."]}}